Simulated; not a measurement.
{"formula": "Ba2RuN2", "space_group": "I4/mmm", "property": "relaxed structure and formation energy", "method": {"name": "r²SCAN", "program": "dft", "known_error": "On compounds other than oxides and halides in our tests, it missed measured formation enthalpies by 0.06 eV per atom and volumes by 1.6% on average. Its competing phases and elements may have used any of our builds. Put on one zero, their energies agreed within 0.13 meV per atom in nine of ten, but about one magnetic run in fifty ended in another state."}, "notes": ["A learned potential took the relaxation's first steps, and DFT finished it. No distortion of lower symmetry was looked for, except any that an order of spins or orbitals brings, so the crystal may be unstable against one.", "The hull is built from a list of measured and predicted phases of these elements, in the same method. Most of those were relaxed by a learned potential and then loosely by DFT, which in a few left the potential's cell as it was.", "In our tests the cohesive energies of 22 transition metals missed by 0.4 eV per atom on average, and a compound carries its elements' errors in proportion.", "The formation energy is relative to bcc Ba, hcp Ru and N₂ molecules.", "Our list of phases has no other structure of this formula, so none was compared.", "The relaxed crystal is itself among the listed phases, one from the Materials Project."], "caution": "Some of these results are doubtful; see the notes after them.", "values": {"formation_energy_eV_per_atom": -0.549, "energy_above_hull_meV_per_atom": 82, "cohesive_energy_eV_per_atom": 4.54, "band_gap_eV": 0.06, "gap_is_direct": false, "least_direct_gap_eV": 0.08, "density_g_per_cm3": 5.91, "volume_Å3_per_atom": 22.69, "magnetic_order": "none", "dimensions_of_bonding": 3, "is_polar": false, "nearest_neighbours_Å": {"Ru–N": 1.81, "Ba–N": 2.92}, "neighbours": {"Ba": "5 N (1 at 2.92 and 4 at 2.94 Å) [BaN₅ square pyramid]", "Ru": "2 N at 1.81 Å (180° apart)", "N": "1 Ru at 1.81 Å and 5 Ba (1 at 2.92 and 4 at 2.94 Å)"}, "shortest_distances_of_other_pairs_Å": {"Ba–Ru": 3.46, "Ba–Ba": 3.63}, "lowest_mixture_of_other_formulas": [{"formula": "Ba3RuN3", "space_group": "P6_3/m", "share_of_atoms": 0.933, "formation_energy_eV_per_atom": -0.677, "structure_is_from": "the Materials Project"}, {"formula": "Ru", "share_of_atoms": 0.067}], "energy_above_that_mixture_meV_per_atom": 82}, "structure": {"cell": {"a": 4.165, "c": 13.085}, "sites": [["Ba", "4e", 0, 0, 0.3612], ["Ru", "2a", 0, 0, 0], ["N", "4e", 0, 0, 0.1382]], "relaxed_in": "r²SCAN", "before_relaxation": {"source": "a calculated one from the Materials Project", "space_group": "I4/mmm", "cell": {"a": 4.2, "c": 13.217}, "sites": [["Ba", "4e", 0, 0, 0.361], ["Ru", "2a", 0, 0, 0], ["N", "4e", 0, 0, 0.138]]}}, "notes_on_the_results": {"notes": ["With a gap as narrow as this crystal's, r²SCAN can put the wrong valley lowest, as it does in Ge.", "Through its 5 N, Ba shares edges with 8 Ba, and corners with 4 Ba (Ba–N–Ba 180°). That count leaves out Ru.", "No lower state came from starting with parallel spins.", "The band gap is indirect, from the zone-boundary point k = (0.5, 0.5, 0.5) to the zone-boundary point k = (0.5, 0.5, 0). At their nearest, the two edges' k-points lie 0.24 Å⁻¹ apart. The least direct gap lies at the zone-boundary point k = (0.5, 0.5, 0). Here k is in the reciprocal axes of the conventional cell.", "In r²SCAN, a gap as narrow as this crystal's is often half the real one, or less."]}, "run_times": {"relaxation_and_ground_state": ["The learned potential PET-MAD, first guess at the structure, which DFT may not use (5 atoms): 10 s on 4 vCPUs (AMD EPYC).", "r²SCAN single point, 6 runs (5 atoms): from 4 s (288 k-points, light settings) to 9 s (288 k-points, spin-polarised, light settings) on 4 vCPUs (AMD EPYC), summing to 40 s.", "r²SCAN relaxation (5 atoms, 147 k-points, 5 steps): 7 s on 4 vCPUs (AMD EPYC).", "r²SCAN single point with band energies, 4 runs (5 atoms, 400 k-points): from 6 s (bands at 7 k-points) to 10 s (bands at 184 k-points) on 4 vCPUs (AMD EPYC), summing to 29 s.", "Together these used 5.7 vCPU-minutes."]}}